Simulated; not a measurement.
{"formula": "Y3In5S12", "space_group": "P2_1/m", "property": "relaxed structure and formation energy", "method": {"name": "r²SCAN", "program": "dft", "known_error": "On compounds other than oxides and halides in our tests, it missed measured formation enthalpies by 0.06 eV per atom and volumes by 1.6% on average. Its competing phases and elements may have used one too. Put on one zero, their energies agreed within 0.13 meV per atom in nine of ten, but about one magnetic run in fifty ended in another state."}, "notes": ["A learned potential took the relaxation's first steps, and DFT finished it. No distortion of lower symmetry was looked for, except any that an order of spins or orbitals brings, so the crystal may be unstable against one.", "The hull is built from a list of measured and predicted phases of these elements, in the same method. Most of those were relaxed by a learned potential and then loosely by DFT, which in a few left the potential's cell as it was.", "In our tests the cohesive energies of 22 transition metals missed by 0.4 eV per atom on average, and a compound carries its elements' errors in proportion.", "A label such as Y1 counts that element's sites, in the structure's order.", "The formation energy is relative to hcp Y (ferromagnetic in r²SCAN, unlike the real metal; the moments lower that metal by about 40 meV per Y atom), tetragonal In and orthorhombic S₈.", "Our list of phases has no other structure of this formula, so none was compared.", "The gap in r²SCAN is typically 20 to 30% too narrow, by our tests."], "structure": {"cell": {"a": 10.954, "b": 3.889, "c": 21.321, "beta": 96.06}, "sites": [["Y", "2e", 0.0294, 0.25, 0.4119], ["Y", "2e", 0.7131, 0.25, 0.7149], ["Y", "2e", 0.9149, 0.25, 0.2352], ["In", "2e", 0.2396, 0.25, 0.9413], ["In", "2e", 0.3507, 0.25, 0.6666], ["In", "2e", 0.5446, 0.25, 0.1745], ["In", "2e", 0.6509, 0.25, 0.527], ["In", "2e", 0.8339, 0.25, 0.8859], ["S", "2e", 0.0602, 0.25, 0.8591], ["S", "2e", 0.1347, 0.25, 0.038], ["S", "2e", 0.1647, 0.25, 0.2106], ["S", "2e", 0.2785, 0.25, 0.3875], ["S", "2e", 0.2918, 0.25, 0.7827], ["S", "2e", 0.4215, 0.25, 0.5526], ["S", "2e", 0.4866, 0.25, 0.2903], ["S", "2e", 0.6073, 0.25, 0.8424], ["S", "2e", 0.6206, 0.25, 0.0623], ["S", "2e", 0.7989, 0.25, 0.3491], ["S", "2e", 0.8759, 0.25, 0.5087], ["S", "2e", 0.9633, 0.25, 0.6842]], "relaxed_in": "r²SCAN", "before_relaxation": {"source": "a calculated one from the Materials Cloud three-dimensional crystals database, as copied in the data set Massive Atomic Diversity", "space_group": "P2_1/m", "cell": {"a": 10.857, "b": 3.856, "c": 21.12, "beta": 95.97}, "sites": [["Y", "2e", 0.0282, 0.25, 0.4118], ["Y", "2e", 0.7141, 0.25, 0.715], ["Y", "2e", 0.9141, 0.25, 0.2358], ["In", "2e", 0.2403, 0.25, 0.9405], ["In", "2e", 0.3526, 0.25, 0.6665], ["In", "2e", 0.5456, 0.25, 0.1742], ["In", "2e", 0.6512, 0.25, 0.528], ["In", "2e", 0.8345, 0.25, 0.8867], ["S", "2e", 0.0604, 0.25, 0.8578], ["S", "2e", 0.1289, 0.25, 0.0363], ["S", "2e", 0.1625, 0.25, 0.2107], ["S", "2e", 0.2764, 0.25, 0.3863], ["S", "2e", 0.2901, 0.25, 0.7829], ["S", "2e", 0.4212, 0.25, 0.5523], ["S", "2e", 0.4849, 0.25, 0.2903], ["S", "2e", 0.6094, 0.25, 0.8395], ["S", "2e", 0.6163, 0.25, 0.0606], ["S", "2e", 0.7992, 0.25, 0.3489], ["S", "2e", 0.8767, 0.25, 0.5086], ["S", "2e", 0.9636, 0.25, 0.684]]}}, "values": {"formation_energy_eV_per_atom": -1.371, "energy_above_hull_meV_per_atom": 11, "cohesive_energy_eV_per_atom": 4.36, "band_gap_eV": 1.97, "gap_is_direct": false, "least_direct_gap_eV": 2.07, "density_g_per_cm3": 4.51, "volume_Å3_per_atom": 22.58, "magnetic_order": "none", "dimensions_of_bonding": 3, "is_polar": false, "nearest_neighbours_Å": {"In–S": 2.46, "Y–S": 2.71}, "neighbours": {"Y1": "7 S at 2.71 to 2.83 Å", "Y2 and Y3": "8 S at 2.77 to 3.07 Å", "In1": "4 S (1 at 2.46, 2 at 2.48 and 1 at 2.49 Å) [InS₄ tetrahedron, angles 101 to 115°]", "In2, In3, In4 and In5": "6 S at 2.53 to 2.83 Å [InS₆ octahedron, uneven bonds, angles 76 to 107°]", "S1 and S10": "2 In at 2.49 to 2.60 Å and 2 Y at 2.73 to 2.86 Å", "S2 and S9": "3 In at 2.46 to 2.61 Å", "S3": "3 Y (2 at 2.77 and 1 at 2.84 Å) and 2 In at 2.83 Å", "S4": "2 In at 2.72 Å and 3 Y (1 at 2.83 and 2 at 2.93 Å)", "S5 and S7": "3 In at 2.61 to 2.74 Å and 2 Y at 2.92 to 2.98 Å", "S6": "4 In (2 at 2.63 and 2 at 2.65 Å)", "S8": "3 In at 2.56 Å and 1 Y at 3.07 Å", "S11": "1 In at 2.54 Å and 3 Y (2 at 2.71 and 1 at 2.80 Å)", "S12": "5 Y (4 at 2.83 and 1 at 2.88 Å)"}, "shortest_distances_of_other_pairs_Å": {"Y–In": 3.75, "Y–Y": 3.84, "In–In": 3.89}, "lowest_mixture_of_other_formulas": [{"formula": "In2S3", "space_group": "I4_1/amd", "share_of_atoms": 0.625, "formation_energy_eV_per_atom": -0.767, "structure_is_from": "the Materials Project"}, {"formula": "Y2S3", "space_group": "Ia-3", "share_of_atoms": 0.375, "formation_energy_eV_per_atom": -2.408, "structure_is_by_analogy": true}], "energy_above_that_mixture_meV_per_atom": 11}, "notes_on_the_results": {"notes": ["Through its 7 S, Y1 shares a face with 1 Y, edges with 6 Y and 2 In, and corners with 2 Y and 3 In. Through its 8 S, Y2 shares faces with 2 Y and 1 In, edges with 4 Y and 4 In, and corners with 6 In. Through its 8 S, Y3 shares faces with 3 Y, edges with 2 Y and 5 In, and corners with 2 Y and 4 In. Through its 4 to 6 S, each In shares a face with 0 to 1 Y, edges with 0 to 3 Y and 0 to 4 In, and corners with 2 to 4 Y and 3 to 7 In (In–S–In 103 to 130°).", "The Y₂S₃ in the mixture lies 9 meV per atom below a measured form, which is in space group P2_1/m (COD 4030479).", "The relaxed crystal is itself among the listed phases, one built by analogy with a form of Tb₃In₅S₁₂.", "No moments survive from a start with parallel spins.", "The band gap is indirect, from a point near k = (0, 0.14, 0.5) to the zone-boundary point k = (0, 0, 0.5). At their nearest, the two edges' k-points lie 0.23 Å⁻¹ apart. The least direct gap lies at a point near k = (0.11, 0, −0.5). Here k is in the reciprocal axes of the conventional cell."]}, "run_times": {"relaxation_and_ground_state": ["The learned potential PET-MAD, first guess at the structure, which DFT may not use (40 atoms): 8 s on 4 vCPUs (AMD EPYC).", "r²SCAN single point, 2 runs (40 atoms): 18 s (12 k-points, spin-polarised) and 21 s (48 k-points) on 16 vCPUs (AMD EPYC).", "r²SCAN relaxation (40 atoms, 12 k-points, 7 steps): 21 s on 16 vCPUs (AMD EPYC).", "r²SCAN single point with band energies, 2 runs (40 atoms, 12 k-points): 18 s (bands at 19 k-points) and 20 s (bands at 38 k-points) on 16 vCPUs (AMD EPYC).", "Together these used 27 vCPU-minutes."]}}